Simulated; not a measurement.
{"formula": "LaMg4Rh", "space_group": "Pmma", "property": "orbital make-up of the electronic states", "method": {"name": "r²SCAN, with Löwdin's projections of the states", "program": "our DFT code", "known_error": "In our tests on 61 crystals, our DFT code and VASP agreed within 0.05 eV on a centre and 1 point on a share nine times in ten, but another choice of orbitals often changes a share by 10 to 60% of itself, and typically moves a centre by 0.1 eV, or by 0.3 for an early metal's d and 0.7 for a metal's p."}, "notes": ["Our DFT code projects the states on free atoms' orbitals, made orthogonal by Löwdin's method, and our own script averages over energy, so counts and shares are approximate.", "A shell's centre is the mean energy of the middle 80% of its filled states, over all its element's atoms, and its marks are the means around their 10% and 90% points. Its count includes its share of the bonds, so a formally empty shell has one too.", "Energies are from the Fermi level, and states are counted down to −12 eV, or −17 for La 5d. A shell may have gaps between its marks, so its centre is a mean and needn't be a level. Weight in a distant band can pull a mark far out, and the centre too.", "Densities of states are of both spins, and are converged to about 5%, except beside narrow peaks and in dips. Those at the Fermi level are averaged over about 0.1 eV, so beside a steep edge they take in its tail.", "The d shell of La is wide enough to take in part of the neighbours' states, so its weight in the filled states and at the Fermi level can be too high.", "The f shell of La is empty in the free atom, so its count is mixed in from other states, and its weight in the filled states and at the Fermi level depends much on the projection."], "caution": "Some of these results are doubtful; see the notes after them.", "structure": {"cell": {"a": 8.388, "b": 4.491, "c": 7.439}, "sites": [["La", "2e", 0.25, 0, 0.4221], ["Mg", "2a", 0, 0, 0], ["Mg", "2f", 0.25, 0.5, 0.0365], ["Mg", "4j", 0.061, 0.5, 0.7071], ["Rh", "2e", 0.25, 0, 0.7719]], "relaxed_in": "r²SCAN", "starting_structure": "a calculated one from the Alexandria database"}, "values": {"filled_shells": {"La 5d": {"electrons_per_atom": 2.7, "centre_eV": -1.68, "lower_mark_eV": -3.4, "upper_mark_eV": -0.3}, "La 4f": {"electrons_per_atom": 0.2, "centre_eV": -1.7, "lower_mark_eV": -3.0, "upper_mark_eV": -0.2}, "Rh 4d": {"electrons_per_atom": 8.8, "centre_eV": -2.49, "lower_mark_eV": -3.3, "upper_mark_eV": -1.4}}, "states_at_the_fermi_level_per_eV_per_atom": 0.54, "mean_states_per_eV_per_atom_in_ranges_from_the_fermi_level": {"−1.5 to 0 eV": 0.51, "−0.3 to 0 eV": 0.49, "0 to 0.3 eV": 0.56, "0 to 1.5 eV": 0.53}, "shares_at_the_fermi_level_percent": {"La 5d": 34, "Rh 4d": 9, "La 4f": 3, "the rest": 54}, "states_at_the_fermi_level_per_eV_per_atom_of_its_element": {"La 5d": 1.09, "La 4f": 0.093, "Rh 4d": 0.3}}, "ground_state": {"method": "r²SCAN", "program": "our DFT code", "energy_above_hull_meV_per_atom": 0, "magnetic_order": "none"}, "notes_on_the_results": {"notes": ["Within 1.5 eV of the Fermi level the density of states, per eV and atom and averaged over about 0.1 eV, is highest (0.79) at the upper end of that range. Within 1.5 eV of the Fermi level it is lowest (0.27) at +1.10 eV.", "The rest of the states lies in shells that aren't named, such as most elements' outer s, or in no orbital, as between the atoms. At the Fermi level it is so large that the named shells are a poor description. Most metals' empty p shells aren't projected on, so their neighbours' counts and shares take in part of that weight."]}, "run_times": {"this_property": ["Our DFT code, r²SCAN single point with density of states (12 atoms, 200 k-points, 1,080-point k-mesh for the density of states): 32 s on 16 vCPUs (AMD EPYC)."]}}